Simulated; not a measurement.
{"formula": "BaAg2Ge2", "space_group": "I4/mmm", "property": "optical response and colour of a metal", "method": {"name": "r²SCAN", "program": "dft", "known_error": "In our tests on 21 metals, its reflectance near 633 nm missed the measured one by 4 percentage points in the median, but by 19 to 28 in copper, TiN and AuAl₂, and in an earlier test by 38 in VN."}, "notes": ["The spectrum is that of independent particles, without local fields or spin–orbit coupling. The free electrons' damping isn't calculated, but taken as 0.1 eV. The transitions between bands are smeared by 0.1 eV, and their lifetimes, which would smooth peaks and dips, are left out.", "A reflectance is a flat surface's at normal incidence, and the colour is that of its mirror reflection in daylight. They and ε are means over polarisations. The film is free-standing and has that mean ε, and the sunlight is AM1.5G. The sphere is far smaller than the wavelength, and a value for a range is a mean over photon energy. The dip is the lowest clear local minimum from 390 to 750 nm, and its place is only rough.", "r²SCAN puts the filled d bands of Ag too high, so any transitions from them begin too low, in a true metal by some tenths of an eV.", "The lowest plasmon is taken as the first energy at which ε₁ rises through zero with an ε₂ under 2, or under 5 if that zero is sharp. The strongest peak of energy loss can lie far higher. Over 8 eV ε₁ often grazes zero, so the plasmon can be many eV wide, and another zero could have counted. Its energy hasn't been tested against measurement."], "values": {"unscreened_plasma_energy_of_free_electrons_eV": 5.16, "least_unscreened_plasma_energy_over_polarisations_eV": 4.63, "polarisation_of_plasmon_and_onset": "along c", "lowest_plasmon_eV": 11.38, "interband_onset_eV": null, "reflectance_percent": {"450 nm": 43, "550 nm": 43, "633 nm": 41, "650 nm": 41}, "permittivity_at_633_nm": {"ε1": 3.1, "ε2": 11}, "dip_in_reflectance": {"wavelength_nm": 700, "reflectance_percent": 39}, "interband_ε2": {"0.5 eV": 18, "0.75 eV": 14, "1 eV": 11, "1.25 eV": 9.5, "1.5 eV": 7.9, "2 eV": 11, "3 eV": 10, "5 eV": 7.3}, "colour_CIELAB": {"L*": 71, "a*": -1, "b*": 0, "C*": 1}, "sunlight_absorbed_by_an_opaque_piece_percent": 48, "daylight_through_a_10_nm_film_percent": 37, "width_of_hyperbolic_range_eV": 0.0, "absorption_of_a_small_sphere_in_water_um2_per_um3": {"400 to 700 nm": 19, "700 to 1350 nm": 11}, "mean_interband_ε2_from_800_to_2500_nm": 12}, "structure": {"cell": {"a": 4.63, "c": 10.727}, "sites": [["Ba", "2a", 0, 0, 0], ["Ag", "4d", 0, 0.5, 0.25], ["Ge", "4e", 0, 0, 0.3831]], "relaxed_in": "r²SCAN", "starting_structure": "a measured one from the Crystallography Open Database"}, "ground_state": {"method": "r²SCAN", "program": "dft", "energy_above_hull_meV_per_atom": 17, "magnetic_order": "none"}, "notes_on_the_results": {"notes": ["The free electrons' plasma energy is 5.16 eV (4.6 across c and 6.1 along c). The plasmon is given for light polarised along c, where the crystal conducts best. That polarisation's ε₁ first rises through zero at 3.38 eV, but with an ε₂ of 7.6 that is too damped to count as a plasmon. The lowest zero that is sharp, or has little loss, is the plasmon at 11.38 eV.", "Up to 8 eV, the mean ε₂ of the transitions between bands has a local peak of 11 at 2.2 eV. For light polarised along c, the ε₂ of the transitions between bands is already over 1 at 0.3 eV, the lowest energy that is looked at, so no onset is given. A clear window, in which it stays under 1 just above the plasmon, is looked for only where the plasmon lies under 5 eV.", "At 633 nm, by axis, ε is 5.8 + 10i across c and −2.2 + 12i along c. Depending on the polarisation, it reflects 37% across c and 50% along c, a contrast of 13 points.", "The absorption of a small sphere of it in water has no strong, clear peak between 0.5 and 5 eV, but rises to 67 μm² per μm³ by 5 eV. The sphere's plasmon needs ε₁ near −3.5 and a small ε₂.", "From 1.42 eV to 3.37 eV, ε₁ is negative for one polarisation and positive for another, and that is the widest of several such stretches. But to count as hyperbolic it has to be larger in size than ε₂ in both, and no such range is 0.05 eV wide. Within that stretch it comes nearest at 1.70 eV, where ε is 4.8 + 7.3i across c and −5.7 + 9.0i along c."]}, "run_times": {"this_property": ["r²SCAN single point with independent-particle optics (5 atoms, 512 k-points, 38 empty bands): 5.6 min on 4 vCPUs (AMD EPYC)."]}}